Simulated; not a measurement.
{"series": "N in place of P at the dislocations of BP", "what_changes": "the dislocation", "about": "These values are gathered from the members' own records, and the series may have further members that aren't given here. A pair of members is compared in the methods that have both. The methods disagree on it if two put it in opposite orders, each by more than any stated margin, and it's otherwise too close to tell if one is within that margin. Signs are counted likewise. A percentage is null where the mean size is within the margin. Agreement between methods doesn't show that they're right.", "quantities": [{"quantity": "the binding energy at the best place found, with the Fermi level at mid-gap unless a note says otherwise, in eV (positive for attraction)", "methods_and_checks": ["Plane-wave PAW DFT, on periodic arrays of dislocations 1 to 4 nm apart. r²SCAN relaxed the structures, and the other methods are single points. This kind of calculation missed its small check against measurements. In Si, r²SCAN binds neutral O 44% and neutral B 90% more strongly than measured, and neutral Au 53% more weakly, though measurements average over sites. A weaker check of sites, mostly against images of nitride alloys, passed with 9 of 10: in eight cases in GaN, AlN and diamond (four from one experiment) r²SCAN puts the solute on the observed side of the core, as its size alone would, and in GaN it picks the dislocation that gathers more Al, but not the one that gathers more Mg. Binding energies in other hosts, and the charge levels, are unchecked."], "members": [{"member": "30° Shockley partial (B core)", "r²SCAN": 0.62, "HSE06": 0.65, "dielectric-dependent r²SCAN hybrid": 0.64}, {"member": "30° Shockley partial (P core)", "note": "Its charge is −1 at the core and 0 in the perfect crystal. Its record lists doubts.", "r²SCAN": 1.12, "HSE06": 0.91, "dielectric-dependent r²SCAN hybrid": 1.09}], "agreement": {"margin": 0.03, "all methods": {"on_each_member's_sign": {"agree": 2, "disagree": 0}, "on_each_pair's_order": {"agree": 1, "disagree": 0}}, "HSE06 against r²SCAN": {"on_each_member's_sign": {"agree": 2, "disagree": 0}, "on_each_pair's_order": {"agree": 1, "disagree": 0}, "mean_difference": -0.09, "mean_absolute_difference_as_percent_of_the_mean_size": 13.8, "mean_absolute_difference_in_changes_between_members_as_percent_of_their_mean_size": 48.0}, "dielectric-dependent r²SCAN hybrid against r²SCAN": {"on_each_member's_sign": {"agree": 2, "disagree": 0}, "on_each_pair's_order": {"agree": 1, "disagree": 0}, "mean_difference": -0.005, "mean_absolute_difference_as_percent_of_the_mean_size": 2.9, "mean_absolute_difference_in_changes_between_members_as_percent_of_their_mean_size": 10.0}}}]}